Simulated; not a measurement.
{"formula": "NaTlHgF6", "space_group": "P4_2nm", "property": "electric field gradients and quadrupole couplings", "method": {"name": "r²SCAN", "program": "dft", "known_error": "These runs use's own PAW data, which differ from the ground state's."}, "notes": ["The gradients are for atoms at rest. Vzz is the tensor's principal value of largest size. A coupling is the size of eQVzz/h, for the isotope's tabulated quadrupole moment Q (Stone, IAEA, INDC(NDS)-0833, 2021). A site's number counts its element's sites in the structure's order.", "Spin–orbit coupling is left out, which can move the gradients at and beside Tl and Hg. In our tests it moved some heavy elements' by next to nothing, and Bi's in Bi₂Se₃ by over half.", "We haven't compared a gradient at Tl and Hg with measurement, so the known error doesn't cover it.", "The remaining notes are on the crystal's structure and ground state.", "The gap of a halide in r²SCAN is typically 25 to 35% too narrow, by our tests.", "With spin–orbit coupling a gap in r²SCAN is usually too narrow, so it needn't be nearer the real one than the gap without."], "caution": "Some of these results are doubtful; see the notes after them.", "values": {"sites": {"Na": {"Vzz_1e21_V_per_m2": 0.66, "asymmetry": 0.39, "isotope": "23Na", "quadrupole_coupling_size_MHz": 1.67, "highest_NQR_line_MHz": 0.856}, "Tl": {"Vzz_1e21_V_per_m2": 12.7, "asymmetry": 0.5}, "Hg": {"Vzz_1e21_V_per_m2": 11.7, "asymmetry": 0.04, "Vzz_axis": "at right angles to c", "isotope": "201Hg", "quadrupole_coupling_size_MHz": 110, "highest_NQR_line_MHz": 54.8}, "F1": {"Vzz_1e21_V_per_m2": 11.0, "asymmetry": 0.52}, "F2": {"Vzz_1e21_V_per_m2": -8.46, "asymmetry": 0.96}, "F3": {"Vzz_1e21_V_per_m2": 11.0, "asymmetry": 0.5}}}, "structure": {"cell": {"a": 5.143, "c": 10.678}, "sites": [["Na", "2a", 0, 0, 0], ["Tl", "2a", 0, 0, 0.3343], ["Hg", "2a", 0, 0, 0.666], ["F", "4c", 0.1888, 0.1888, 0.1751], ["F", "4c", 0.1912, 0.1912, 0.4914], ["F", "4c", 0.2019, 0.2019, 0.8343]], "relaxed_in": "r²SCAN", "starting_structure": "a calculated one from the Alexandria database"}, "ground_state": {"method": "r²SCAN", "program": "dft", "energy_above_hull_meV_per_atom": 29, "magnetic_order": "none"}, "notes_on_the_results": {"notes": ["Among the atoms of Hg, Vzz lies along 2 different directions.", "Where the asymmetry is near 1, Vzz's sign and axis say little."]}, "run_times": {"this_property": ["r²SCAN single point with electric field gradients (18 atoms, 128 k-points): 21 s on 4 vCPUs (Intel Xeon)."]}}